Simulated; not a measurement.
{"material": "Pnma TiSi(110) on I4/m Nb₅Te₄(100)", "family": "joints between two conductors", "design": {"substrate": "Nb5Te4", "film": "TiSi", "fit": 1}, "method": "One abrupt interface between two stoichiometric slabs in vacuum, at 0 K, with the film strained to the substrate. Indices are on the axes of each space group's standard setting. Each crystal was relaxed beforehand in r²SCAN+rVV10 in VASP. The learned potential PET-MAD ranked its faces and endings, and with D3 chose the arrangement, and but for magnetic metals and some other magnets set the film's thinning and inner displacements and each slab's far face, which DFT holds as they are. r²SCAN+rVV10 in our DFT code (PAW, 480 eV, dipole correction) relaxed up to 6 Å on each side of the interface, and the same atoms of each slab alone, for up to three pairs of endings. The values are those of the pair with the highest work of separation less the cost of its two cuts, which is the potential's less what the bare slabs gain in DFT.", "check_against_measurements": {"summary": "The works were compared with published values for 30 pairs. The 6 pairs of solid elements, whose values rest on estimated surface energies, were 0.27 J/m² off (root mean square), but the 24 of a metal on a carbide, nitride or boride, mostly measured as liquid drops and then raised by 28% (the median by which the solid metals' calculated surface energies exceed their liquids' measured surface tensions), were 1.3 J/m² too high on average, and their differences hardly beat predicting none (1.15 against 1.26 J/m²). The work functions of 41 faces, nearly all of elements, were 0.31 eV off, and 0.11 eV too low on average. Works between other compounds, and the distance, are unchecked. About a fifth of the library was added after this comparison: most of its magnets, ordered alloys and semimetals, every crystal of over 24 atoms, and those with Pr, Nd or a noble gas.", "properties": {"work of separation": {"bar": "missed, with an error in a change of 1.18 J/m², against a bar of 0.45 and 1.44 for predicting no change", "least_change_taken_as_resolved": "1.45 J/m²"}, "contact potential": {"bar": "missed, with an error in a change of 0.41 eV, against a bar of 0.30 and 0.82 for predicting no change", "least_change_taken_as_resolved": "0.45 eV"}}}, "warnings": ["Nothing tests how far the two crystals would react in time, or whether this interface could be grown. Other faces, endings or oxygen contents can give very different values."], "caution": "Some of these results are doubtful; see the notes after them.", "substrate": {"formula": "Nb5Te4", "space_group": "I4/m", "lattice_lengths_A": [10.336, 10.336, 3.685], "face": "(100)", "cells_in_the_ending": 1, "outer_planes_before_relaxing": "Te, Nb at 1.0 Å, Nb at 1.7 Å, Te at 2.3 Å", "on_the_relaxed_bare_face": "each element's outermost atom lies at a depth of 0.0 Å for Te and 1.6 Å for Nb", "bare_work_function_eV": 4.1}, "film": {"formula": "TiSi", "space_group": "Pnma", "lattice_lengths_A": [6.5, 3.627, 4.988], "face": "(110)", "cells_in_the_ending": 1, "outer_planes_before_relaxing": "Ti, Si₂ at 0.6 Å, Ti at 1.1 Å, Ti at 1.6 Å", "on_the_relaxed_bare_face": "each element's outermost atom lies at a depth of 0.0 Å for Ti and 0.0 Å for Si", "note": "The lattice lengths are the unstrained crystal's, and the bare levels the strained film's.", "bare_work_function_eV": 4.14}, "fit": "2 cells of TiSi(110) on 2 of Nb₅Te₄(100), with [1-10] along [001], in 76.2 Å² and 118 atoms; the film is strained by +3.6% and −1.0% in the plane and −0.5% along its normal", "values": {"work_of_separation_J_per_m2": 0.95, "shortest_distance_across_A": 2.47, "contact_potential_eV": 0.04}, "standard_errors": {}, "definitions": {"work_of_separation_J_per_m2": "The energy to part the interface into two relaxed slabs, with the film still strained.", "shortest_distance_across_A": "The shortest distance between an atom of the substrate and one of the film.", "contact_potential_eV": "The film's work function less the substrate's, on the bare faces that join."}, "search": ["the learned potential PET-MAD, with D3's dispersion, relaxed 32 placings of 2 pairs of endings, and has a work of separation of 1.28 J/m² for this one", "Nb₅Te₄ ends, before relaxing and in one cell of its face, in Te, Nb at 1.0 Å, Nb at 1.7 Å, Te at 2.3 Å", "TiSi ends, before relaxing and in one cell of its face, in Ti, Si₂ at 0.6 Å, Ti at 1.1 Å, Ti at 1.6 Å"], "other_endings": ["in the same DFT with TiSi ending in Si, Ti at 0.4 Å, Ti at 0.9 Å, Si₂ at 1.4 Å (the cut goes through a plane of Si₂, and leaves it partly filled, with Si), which ranks 0.16 J/m² behind: contact potential +0.28 eV and work of separation 0.87 J/m², with a bare work function of 4.38 eV for TiSi and Ti–Te nearest across (its joined cell's furthest atom, of Si, moved 2.07 Å; less sure, for a rearranged joined cell)"], "bonding": "shortest distance across 2.47 Å (Si–Nb, the film's atom first); contacts within 1.17 times their covalent radii and 0.7 Å of both atoms' shortest: Si–Nb 5.3 per nm² at 2.47–2.99 Å, Ti–Te 7.9 per nm² at 2.62–3.05 Å, Si–Te 1.3 per nm² at 2.87 Å, Ti–Nb 5.3 per nm² at 3.02–3.42 Å", "structure": {"cell_A": [[7.369, 0.0, 0.0], [0.0, 10.336, 0.0], [0.0, 0.0, 43.2]], "symbols": "Te Nb Nb Te Nb Te Nb Nb Te Te Nb Nb Te Nb Te Nb Nb Te Te Nb Nb Te Nb Te Nb Nb Te Te Nb Nb Te Nb Te Nb Nb Te Te Nb Nb Te Nb Te Nb Nb Te Te Nb Nb Te Nb Te Nb Nb Te Ti Si Si Ti Ti Si Si Ti Ti Si Si Ti Ti Si Si Ti Ti Si Si Ti Ti Si Si Ti Ti Si Si Ti Ti Si Si Ti Ti Si Si Ti Ti Si Si Ti Ti Si Si Ti Ti Si Si Ti Ti Si Si Ti Ti Si Si Ti Ti Si Si Ti Ti Si Si Ti", "substrate_atoms": 54, "positions_from_the_learned_potential_A": [[3.69, 9.51, 7.06], [1.84, 0.83, 8.62], [1.84, 8.68, 9.17], [3.68, 2.81, 9.68], [3.68, 0.0, 10.6], [3.68, 7.38, 10.96], [1.84, 1.94, 11.69], [1.84, 9.05, 12.4], [1.84, 4.55, 12.66], [3.68, 0.63, 13.41], [3.68, 6.4, 13.69], [0.0, 3.22, 14.4], [1.84, 8.12, 15.0], [1.84, 5.17, 15.63], [1.84, 2.22, 16.26], [3.68, 7.11, 16.87], [0.0, 3.93, 17.58], [3.69, 9.85, 17.76], [1.85, 5.78, 18.56], [1.78, 1.33, 18.95], [2.07, 8.38, 19.53], [3.72, 3.08, 20.38], [7.23, 10.3, 20.71], [7.35, 7.34, 21.44], [1.67, 1.8, 21.92], [2.13, 9.06, 22.22], [0.19, 0.08, 23.56], [0.0, 9.51, 7.06], [5.52, 0.83, 8.62], [5.53, 8.68, 9.17], [7.37, 2.81, 9.68], [7.37, 0.0, 10.6], [7.37, 7.38, 10.96], [5.53, 1.94, 11.69], [5.53, 9.05, 12.4], [5.53, 4.55, 12.66], [7.37, 0.63, 13.41], [7.37, 6.4, 13.69], [3.68, 3.22, 14.4], [5.53, 8.12, 15.0], [5.53, 5.17, 15.63], [5.53, 2.22, 16.26], [7.37, 7.11, 16.87], [3.68, 3.93, 17.58], [0.01, 9.7, 17.91], [5.52, 5.79, 18.55], [5.59, 1.34, 18.89], [5.32, 8.39, 19.56], [7.32, 3.16, 20.3], [3.81, 0.15, 20.66], [3.71, 6.88, 21.4], [5.75, 1.85, 22.21], [5.22, 8.98, 22.57], [3.61, 0.71, 23.59], [3.67, 8.99, 36.14], [2.94, 6.4, 36.11], [6.15, 9.18, 35.87], [5.41, 6.5, 35.25], [0.88, 0.05, 34.8], [0.23, 7.75, 34.68], [3.32, 0.0, 34.11], [2.62, 7.81, 33.76], [5.43, 9.1, 33.3], [4.71, 6.63, 32.86], [0.49, 9.15, 32.63], [7.15, 6.52, 32.24], [2.56, 0.06, 31.7], [1.86, 7.71, 31.33], [5.03, 10.29, 31.05], [4.31, 7.8, 30.65], [7.13, 9.11, 30.16], [6.39, 6.62, 29.76], [2.18, 9.2, 29.46], [1.46, 6.52, 29.08], [4.29, 0.07, 28.62], [3.57, 7.72, 28.24], [6.75, 10.28, 27.91], [6.0, 7.79, 27.46], [1.44, 9.02, 27.01], [0.7, 6.52, 26.62], [3.87, 9.15, 26.37], [3.17, 6.41, 26.14], [5.85, 0.12, 25.55], [5.21, 7.62, 24.91], [2.89, 7.94, 24.29], [0.33, 7.63, 24.35], [3.67, 3.82, 36.14], [2.94, 1.23, 36.11], [6.15, 4.02, 35.87], [5.41, 1.33, 35.25], [0.88, 5.22, 34.8], [0.23, 2.58, 34.68], [3.32, 5.17, 34.11], [2.62, 2.64, 33.76], [5.43, 3.93, 33.3], [4.71, 1.46, 32.86], [0.49, 3.99, 32.63], [7.15, 1.35, 32.24], [2.56, 5.23, 31.7], [1.86, 2.55, 31.33], [5.03, 5.13, 31.05], [4.31, 2.63, 30.65], [7.13, 3.94, 30.16], [6.4, 1.44, 29.76], [2.18, 4.03, 29.48], [1.48, 1.36, 29.07], [4.28, 5.21, 28.6], [3.6, 2.6, 28.24], [6.72, 5.09, 27.95], [6.02, 2.6, 27.47], [1.44, 3.88, 27.04], [0.76, 1.32, 26.57], [3.82, 3.96, 26.18], [3.24, 1.35, 26.18], [6.02, 5.18, 25.56], [5.3, 2.7, 24.89], [1.15, 5.14, 24.69], [0.34, 2.7, 24.5]], "relaxed_positions_A": [[3.69, 9.51, 7.06], [1.84, 0.83, 8.62], [1.84, 8.68, 9.17], [3.68, 2.81, 9.68], [3.68, 0.0, 10.6], [3.68, 7.38, 10.96], [1.84, 1.94, 11.69], [1.84, 9.05, 12.4], [1.84, 4.55, 12.66], [3.68, 0.63, 13.41], [3.68, 6.4, 13.69], [0.0, 3.22, 14.4], [1.84, 8.12, 15.0], [1.84, 5.17, 15.63], [1.84, 2.22, 16.26], [3.68, 7.11, 16.87], [0.0, 3.93, 17.58], [3.7, 9.83, 17.76], [1.85, 5.81, 18.56], [1.75, 1.32, 18.92], [2.1, 8.38, 19.55], [3.69, 3.06, 20.35], [7.25, 10.27, 20.74], [7.36, 7.31, 21.5], [1.61, 1.85, 21.91], [2.14, 9.07, 22.26], [0.19, 0.07, 23.58], [0.0, 9.51, 7.06], [5.52, 0.83, 8.62], [5.53, 8.68, 9.17], [7.37, 2.81, 9.68], [7.37, 0.0, 10.6], [7.37, 7.38, 10.96], [5.53, 1.94, 11.69], [5.53, 9.05, 12.4], [5.53, 4.55, 12.66], [7.37, 0.63, 13.41], [7.37, 6.4, 13.69], [3.68, 3.22, 14.4], [5.53, 8.12, 15.0], [5.53, 5.17, 15.63], [5.53, 2.22, 16.26], [7.37, 7.11, 16.87], [3.68, 3.93, 17.58], [0.01, 9.66, 17.93], [5.51, 5.82, 18.56], [5.61, 1.33, 18.86], [5.3, 8.38, 19.6], [7.31, 3.16, 20.23], [3.8, 0.14, 20.66], [3.72, 6.86, 21.43], [5.78, 1.85, 22.15], [5.21, 9.0, 22.6], [3.62, 0.79, 23.58], [3.61, 8.98, 36.2], [2.89, 6.38, 36.18], [6.09, 9.17, 35.94], [5.36, 6.49, 35.31], [0.82, 0.04, 34.87], [0.17, 7.74, 34.74], [3.26, -0.01, 34.18], [2.57, 7.8, 33.83], [5.37, 9.09, 33.37], [4.65, 6.61, 32.92], [0.43, 9.14, 32.69], [7.1, 6.5, 32.3], [2.51, 0.05, 31.76], [1.81, 7.7, 31.39], [4.97, 10.28, 31.12], [4.25, 7.78, 30.72], [7.07, 9.1, 30.23], [6.35, 6.59, 29.82], [2.14, 9.18, 29.52], [1.44, 6.51, 29.13], [4.26, 0.06, 28.66], [3.56, 7.71, 28.29], [6.73, 10.26, 27.95], [6.0, 7.76, 27.5], [1.43, 9.0, 27.07], [0.72, 6.48, 26.65], [3.88, 9.13, 26.41], [3.19, 6.41, 26.16], [5.84, 0.09, 25.55], [5.26, 7.62, 24.96], [2.98, 8.0, 24.33], [0.41, 7.61, 24.38], [3.61, 3.81, 36.2], [2.89, 1.22, 36.18], [6.09, 4.0, 35.94], [5.36, 1.32, 35.31], [0.82, 5.21, 34.87], [0.17, 2.57, 34.74], [3.26, 5.16, 34.18], [2.57, 2.63, 33.83], [5.37, 3.92, 33.37], [4.65, 1.45, 32.92], [0.43, 3.97, 32.69], [7.1, 1.34, 32.3], [2.51, 5.21, 31.76], [1.81, 2.53, 31.39], [4.97, 5.12, 31.12], [4.25, 2.62, 30.72], [7.07, 3.93, 30.23], [6.36, 1.42, 29.81], [2.15, 4.01, 29.53], [1.45, 1.35, 29.12], [4.25, 5.2, 28.64], [3.58, 2.6, 28.28], [6.71, 5.09, 27.99], [6.02, 2.6, 27.51], [1.41, 3.86, 27.08], [0.77, 1.29, 26.61], [3.82, 3.94, 26.21], [3.25, 1.31, 26.21], [6.04, 5.15, 25.59], [5.29, 2.69, 24.93], [1.19, 5.09, 24.69], [0.33, 2.67, 24.52]], "largest_force_eV_per_A": 0.045}, "notes_on_the_results": {"warnings": ["The joined cell has rearranged, moving an atom of Si in TiSi by 3.0 Å, and another search could end elsewhere."]}, "run_times": ["structure search with the learned potential PET-MAD and D3 (118 atoms): 239 s on 16 vCPUs (AMD EPYC).", "r²SCAN+rVV10 relaxation of a slab in our DFT code, 5 runs (54 to 118 atoms): 76 to 246 s each on 16 vCPUs (AMD EPYC, Intel Xeon).", "r²SCAN+rVV10 single point of a slab in our DFT code, 5 runs (54 to 118 atoms): 41 to 313 s each on 16 vCPUs (Intel Xeon)."]}